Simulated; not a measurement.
{"formula": "LiCl", "space_group": "P6_3mc", "property": "electric field gradients and quadrupole couplings", "method": {"name": "r²SCAN", "program": "dft", "known_error": "In our tests on 74 crystals, 83 quadrupole couplings of various elements lay typically 10% from the measured ones, and within 25% four times in five, though small ones can be far off."}, "notes": ["The gradients are for atoms at rest. Vzz is the tensor's principal value of largest size. A coupling is the size of eQVzz/h, for the isotope's tabulated quadrupole moment Q (Stone, IAEA, INDC(NDS)-0833, 2021).", "The remaining notes are on the crystal's structure and ground state.", "The gap of a halide in r²SCAN is typically 25 to 35% too narrow, by our tests."], "structure": {"cell": {"a": 3.895, "c": 6.227}, "sites": [["Li", "2b", "1/3", "2/3", 0], ["Cl", "2b", "1/3", "2/3", 0.3811]], "relaxed_in": "r²SCAN", "starting_structure": "a calculated one from the Materials Cloud three-dimensional crystals database, as copied in the data set Massive Atomic Diversity"}, "values": {"sites": {"Li": {"Vzz_1e21_V_per_m2": 0.006, "asymmetry": 0.0, "isotope": "7Li", "quadrupole_coupling_size_MHz": 0.0059, "highest_NQR_line_MHz": 0.0029}, "Cl": {"Vzz_1e21_V_per_m2": -0.127, "asymmetry": 0.0, "Vzz_axis": "along c (towards a neighbouring Li)", "isotope": "35Cl", "quadrupole_coupling_size_MHz": 0.251, "highest_NQR_line_MHz": 0.126}}}, "ground_state": {"method": "r²SCAN", "program": "dft", "energy_above_hull_meV_per_atom": 0, "magnetic_order": "none"}, "notes_on_the_results": {"notes": ["By Löwdin's projections, Cl's p orbital along the axis of Vzz holds 1.93 electrons, and the two across it 1.93 each on average. These counts move charge from anions to cations, so they compare only between sites with like neighbours, and to about 0.03 electron. In our tests an imbalance of under 0.2 electron followed the gradient poorly."]}, "run_times": {"this_property": ["r²SCAN single point with electric field gradients (4 atoms, 600 k-points): 3 s on 4 vCPUs (AMD EPYC).", "r²SCAN single point (4 atoms, 600 k-points): 3 s on 4 vCPUs (AMD EPYC).", "Together these used 24 vCPU-seconds."]}}